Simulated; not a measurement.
{"formula": "Sc6Zn5Ge", "space_group": "Cmmm", "property": "orbital make-up of the electronic states", "method": {"name": "r²SCAN, with Löwdin's projections of the states", "program": "our DFT code", "known_error": "In our tests on 61 crystals, our DFT code and VASP agreed within 0.05 eV on a centre and 1 point on a share nine times in ten, but another choice of orbitals often changes a share by 10 to 60% of itself, and typically moves a centre by 0.1 eV, or by 0.3 for an early metal's d and 0.7 for a metal's p."}, "notes": ["Our DFT code projects the states on free atoms' orbitals, made orthogonal by Löwdin's method, and our own script averages over energy, so counts and shares are approximate.", "A shell's centre is the mean energy of the middle 80% of its filled states, over all its element's atoms, and its marks are the means around their 10% and 90% points. Its count includes its share of the bonds, so a formally empty shell has one too.", "In our tests against measurement (in arXiv:1505.05245 and arXiv:2007.11150), r²SCAN put the d states of Zn and Cd 1.6 to 3.2 eV too high.", "Energies are from the Fermi level, and states are counted down to −17 eV. A shell may have gaps between its marks, so its centre is a mean and needn't be a level. Weight in a distant band can pull a mark far out, and the centre too.", "Densities of states are of both spins, and are converged to about 5%, except beside narrow peaks and in dips. Those at the Fermi level are averaged over about 0.1 eV, so beside a steep edge they take in its tail.", "The rest of the states lies in shells that aren't named, such as most elements' outer s, or in no orbital, as between the atoms. Most metals' empty p shells aren't projected on, so their neighbours' counts and shares take in part of that weight.", "The d shell of Sc is wide enough to take in part of the neighbours' states, so its weight in the filled states and at the Fermi level can be too high."], "values": {"filled_shells": {"Sc 3d": {"electrons_per_atom": 2.1, "centre_eV": -1.69, "lower_mark_eV": -5.0, "upper_mark_eV": -0.2}, "Zn 3d": {"electrons_per_atom": 9.9, "centre_eV": -7.33, "lower_mark_eV": -7.5, "upper_mark_eV": -7.2}, "Ge 4s": {"electrons_per_atom": 1.5, "centre_eV": -8.96, "lower_mark_eV": -9.6, "upper_mark_eV": -5.6}, "Ge 4p": {"electrons_per_atom": 3.6, "centre_eV": -2.79, "lower_mark_eV": -5.1, "upper_mark_eV": -1.2}}, "states_at_the_fermi_level_per_eV_per_atom": 0.77, "mean_states_per_eV_per_atom_in_ranges_from_the_fermi_level": {"−1.5 to 0 eV": 0.58, "−0.3 to 0 eV": 0.66, "0 to 0.3 eV": 0.68, "0 to 1.5 eV": 0.85}, "shares_at_the_fermi_level_percent": {"Sc 3d": 83, "Ge 4p": 1, "Zn 3d": 1, "the rest": 14}, "states_at_the_fermi_level_per_eV_per_atom_of_its_element": {"Sc 3d": 1.29, "Zn 3d": 0.022, "Ge 4s": 0.008, "Ge 4p": 0.14}}, "structure": {"cell": {"a": 4.707, "b": 14.202, "c": 6.608}, "sites": [["Sc", "4k", 0, 0, 0.2525], ["Sc", "8n", 0, 0.3342, 0.2479], ["Zn", "2b", 0.5, 0, 0], ["Zn", "4i", 0, 0.1663, 0], ["Zn", "4j", 0, 0.1771, 0.5], ["Ge", "2c", 0.5, 0, 0.5]], "relaxed_in": "r²SCAN", "starting_structure": "a calculated one from the Alexandria database"}, "ground_state": {"method": "r²SCAN", "program": "our DFT code", "energy_above_hull_meV_per_atom": 39, "magnetic_order": "none"}, "notes_on_the_results": {"notes": ["Within 1.5 eV of the Fermi level the density of states, per eV and atom and averaged over about 0.1 eV, is highest (1.32) at +1.25 eV. Within 1.5 eV of the Fermi level it is lowest (0.35) at +0.60 eV."]}, "run_times": {"this_property": ["Our DFT code, r²SCAN single point with density of states (12 atoms, 384 k-points, 2,250-point k-mesh for the density of states): 46 s on 16 vCPUs (AMD EPYC)."]}}